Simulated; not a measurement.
{"formula": "LaSn2Sb2", "space_group": "Cmcm", "property": "Mössbauer parameters", "of": {"nucleus": "119Sn"}, "method": {"name": "r²SCAN+rVV10", "program": "dft", "known_error": "In our tests its isomer shifts missed 27 measured ones by 0.12 mm/s on average, and its splittings were typically a quarter off, and too large for tin(II)."}, "notes": ["The parameters are for atoms at rest. Velocities are for the γ ray of 23.87 keV. The splitting has the sign of eQVzz, for the excited level's tabulated quadrupole moment Q of −132 mb (Stone, IAEA, INDC(NDS)-0833, 2021). A site's number counts its element's sites in the structure's order.", "The isomer shift is against CaSnO₃ or SnO₂, from the density at the nucleus by a straight line that is fitted to the measured shifts of 27 sites. How well it ranks similar crystals hasn't been tested.", "Spin–orbit coupling is left out, which can move the gradients at and beside Sn and Sb. In our tests it moved some heavy elements' by next to nothing, and Bi's in Bi₂Se₃ by over half."], "values": {"sites": {"Sn1": {"isomer_shift_mm_per_s": 2.88, "quadrupole_splitting_mm_per_s": 0.77, "Vzz_1e21_V_per_m2": -9.25, "asymmetry": 0.15, "Vzz_axis": "along c"}, "Sn2": {"isomer_shift_mm_per_s": 2.77, "quadrupole_splitting_mm_per_s": 0.38, "Vzz_1e21_V_per_m2": -4.63, "asymmetry": 0.03, "Vzz_axis": "along c"}}, "mean_isomer_shift_mm_per_s": 2.83}, "structure": {"cell": {"a": 4.301, "b": 30.576, "c": 4.493}, "sites": [["La", "4c", 0, 0.1659, 0.25], ["Sn", "4c", 0, 0.5343, 0.25], ["Sn", "4c", 0, 0.939, 0.25], ["Sb", "4c", 0, 0.3662, 0.25], ["Sb", "4c", 0, 0.7506, 0.25]], "relaxed_in": "r²SCAN+rVV10", "starting_structure": "a calculated one from the Alexandria database"}, "ground_state": {"method": "r²SCAN+rVV10", "program": "dft", "energy_above_hull_meV_per_atom": 87, "magnetic_order": "none"}, "notes_on_the_results": {"notes": ["By Löwdin's projections, Sn1's valence shell holds 1.66 s and 2.31 p electrons, of which the p orbital along the axis of Vzz holds 0.81 electrons, and the two across it 0.75 each on average; Sn2's valence shell holds 1.66 s and 2.33 p electrons, of which the p orbital along the axis of Vzz holds 0.84 electrons, and the two across it 0.75 each on average. These counts move charge from anions to cations, so they compare only between sites with like neighbours, and to about 0.03 electron. In our tests an imbalance of under 0.2 electron followed the gradient poorly. In a few test crystals an s electron was worth about +3.6 mm/s of shift, and a p electron −0.4."]}, "run_times": {"this_property": ["r²SCAN+rVV10 single point with electric field gradients, 2 runs (10 atoms): 16 s (630 k-points) and 33 s (1,440 k-points) on 16 vCPUs (AMD EPYC).", "r²SCAN+rVV10 single point (10 atoms, 495 k-points): 25 s on 16 vCPUs (AMD EPYC).", "Together these used 20 vCPU-minutes."]}}